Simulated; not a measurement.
{"formula": "BaTeSe", "space_group": "C2", "property": "Bader charges", "method": {"name": "r²SCAN+rVV10, with Bader's analysis of the density", "program": "our DFT code", "known_error": "In our tests on over 100 crystals, our DFT code's and VASP's mean charges of an element differed by 0.01 e in the median, and by about 0.3 e at most, in perchlorates, where our DFT code's match a calculation with all the electrons."}, "notes": ["A Bader charge is not an oxidation state: in a salt it's usually smaller, and in an alloy it also counts how the atoms share the space.", "Our own script averages the atoms' charges, and gives any maximum of the density on a bond between two like atoms of a non-metal or metalloid to those atoms.", "The values leave out spin–orbit coupling.", "The remaining notes are on the crystal's structure and ground state.", "Without spin–orbit coupling, a narrow gap in r²SCAN+rVV10 of a compound of Sb, Te, Hg or Tl can be too wide as well as too narrow."], "values": {"mean_charges_e": {"Ba": 1.43, "Te": -0.56, "Se": -0.87}, "mean_basin_volumes_Å3": {"Ba": 28.6, "Te": 43.4, "Se": 38.4}}, "structure": {"cell": {"a": 10.221, "b": 5.097, "c": 9.586, "beta": 117.81}, "sites": [["Ba", "2a", 0, 0, 0], ["Ba", "2b", 0, 0.2473, 0.5], ["Te", "4c", 0.1576, 0.4973, 0.279], ["Se", "4c", 0.1509, 0.7379, 0.7793]], "relaxed_in": "r²SCAN+rVV10", "starting_structure": "a calculated one from the Alexandria database"}, "ground_state": {"method": "r²SCAN+rVV10", "program": "our DFT code", "energy_above_hull_meV_per_atom": 101, "magnetic_order": "none"}, "run_times": {"this_property": ["Our DFT code, r²SCAN+rVV10 single point with Bader charges (6 atoms, 192 k-points): 49 s on 4 vCPUs (Intel Xeon)."]}}